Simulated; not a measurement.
{"formula": "YMn3Al4O12", "space_group": "Im-3", "property": "shifts of the vibrations at Γ with pressure", "method": {"name": "harmonic modes at Γ, from force constants by displacements in r²SCAN+U, in cells with 2% less and more volume, with the shape and atoms relaxed, in the same magnetic order", "program": "The DFT code, with our own scripts for the modes and their slopes", "known_error": "We haven't tested a magnet's slopes against measurement, but in 14 insulators without moments, half of 62 measured slopes, all under 10 cm⁻¹ per GPa, were met within 0.4."}, "notes": ["A Grüneisen parameter is −d ln ν/d ln V, and a slope is that times the frequency over the bulk modulus, both at zero pressure and 0 K.", "In our tests, two codes' Grüneisen parameters differed by up to 0.15 for lines above 170 cm⁻¹, and mostly by up to 0.4 for those from 90 to 150, and none under 90 was compared. For a line near 90 cm⁻¹ that pressure softens fast, they were −5.9 and −4.4.", "Polar modes are taken at their transverse frequencies.", "The remaining notes are on the crystal's structure and ground state.", "In our tests on oxides, the gap in r²SCAN with a U missed measured ones by 0.5 eV on average, and was about as often too wide as too narrow.", "r²SCAN+U can choose the wrong magnetic order, or give one to a crystal that really has none."], "structure": {"cell": {"a": 7.174}, "sites": [["Y", "2a", 0, 0, 0], ["Mn", "6b", 0, 0.5, 0.5], ["Al", "8c", 0.25, 0.25, 0.25], ["O", "24g", 0, 0.181, 0.3021]], "relaxed_in": "r²SCAN+U (U = 1.7 eV on Mn)", "starting_structure": "a calculated one from the Open Quantum Materials Database"}, "values": {"highest_mode_slope_cm-1_per_GPa": 4.3, "highest_mode_gruneisen_parameter": 1.42, "least_gruneisen_parameter_of_modes_from_50_cm-1": 0.65, "modes": [{"frequency_cm-1": 120, "symmetry": "Tu", "allowed_in": "infrared", "gruneisen_parameter": 0.7, "slope_cm-1_per_GPa": 0.3, "kinetic_energy_and_motion": "Mn 71%, Y 17%"}, {"frequency_cm-1": 136, "symmetry": "Tu", "allowed_in": "infrared", "gruneisen_parameter": 3.7, "slope_cm-1_per_GPa": 2.2, "kinetic_energy_and_motion": "Y 60%, Mn 18%"}, {"frequency_cm-1": 210, "symmetry": "Tu", "allowed_in": "infrared", "gruneisen_parameter": 0.87, "slope_cm-1_per_GPa": 0.8, "kinetic_energy_and_motion": "Mn 69%, O 27%"}, {"frequency_cm-1": 290, "symmetry": "Tg", "allowed_in": "Raman", "gruneisen_parameter": 1.24, "slope_cm-1_per_GPa": 1.6, "kinetic_energy_and_motion": "O 100%"}, {"frequency_cm-1": 301, "symmetry": "Tu", "allowed_in": "infrared", "gruneisen_parameter": 1.07, "slope_cm-1_per_GPa": 1.4, "kinetic_energy_and_motion": "O 45%, Mn 27%, Al 27%"}, {"frequency_cm-1": 323, "symmetry": "Eu", "allowed_in": "neither Raman nor infrared", "gruneisen_parameter": 0.81, "slope_cm-1_per_GPa": 1.1, "kinetic_energy_and_motion": "Al 85%, O 15%"}, {"frequency_cm-1": 344, "symmetry": "Eg", "allowed_in": "Raman", "gruneisen_parameter": 0.75, "slope_cm-1_per_GPa": 1.1, "kinetic_energy_and_motion": "O 100%"}, {"frequency_cm-1": 357, "symmetry": "Au", "allowed_in": "neither Raman nor infrared", "gruneisen_parameter": 0.65, "slope_cm-1_per_GPa": 1.0, "kinetic_energy_and_motion": "Al 79%, O 21%"}, {"frequency_cm-1": 364, "symmetry": "Tu", "allowed_in": "infrared", "gruneisen_parameter": 1.15, "slope_cm-1_per_GPa": 1.8, "kinetic_energy_and_motion": "O 64%, Al 18%, Mn 17%"}, {"frequency_cm-1": 397, "symmetry": "Tu", "allowed_in": "infrared", "gruneisen_parameter": 1.07, "slope_cm-1_per_GPa": 1.8, "kinetic_energy_and_motion": "Al 52%, O 36%"}, {"frequency_cm-1": 492, "symmetry": "Tg", "allowed_in": "Raman", "gruneisen_parameter": 2.26, "slope_cm-1_per_GPa": 4.9, "kinetic_energy_and_motion": "O 100%; stretches Al–O"}, {"frequency_cm-1": 492, "symmetry": "Tu", "allowed_in": "infrared", "gruneisen_parameter": 1.56, "slope_cm-1_per_GPa": 3.3, "kinetic_energy_and_motion": "Al 66%, O 22%; stretches Al–O"}, {"frequency_cm-1": 506, "symmetry": "Tu", "allowed_in": "infrared", "gruneisen_parameter": 1.67, "slope_cm-1_per_GPa": 3.7, "kinetic_energy_and_motion": "Al 54%, O 31%; stretches Al–O"}, {"frequency_cm-1": 512, "symmetry": "Tg", "allowed_in": "Raman", "gruneisen_parameter": 1.53, "slope_cm-1_per_GPa": 3.4, "kinetic_energy_and_motion": "O 100%; stretches Mn–O"}, {"frequency_cm-1": 513, "symmetry": "Ag", "allowed_in": "Raman", "gruneisen_parameter": 0.83, "slope_cm-1_per_GPa": 1.9, "kinetic_energy_and_motion": "O 100%"}, {"frequency_cm-1": 563, "symmetry": "Tu", "allowed_in": "infrared", "gruneisen_parameter": 1.75, "slope_cm-1_per_GPa": 4.3, "kinetic_energy_and_motion": "O 69%, Al 23%; stretches Al–O"}, {"frequency_cm-1": 588, "symmetry": "Ag", "allowed_in": "Raman", "gruneisen_parameter": 1.15, "slope_cm-1_per_GPa": 3.0, "kinetic_energy_and_motion": "O 100%; stretches Mn–O"}, {"frequency_cm-1": 607, "symmetry": "Au", "allowed_in": "neither Raman nor infrared", "gruneisen_parameter": 2.39, "slope_cm-1_per_GPa": 6.3, "kinetic_energy_and_motion": "O 79%, Al 21%; stretches Al–O"}, {"frequency_cm-1": 620, "symmetry": "Eu", "allowed_in": "neither Raman nor infrared", "gruneisen_parameter": 2.26, "slope_cm-1_per_GPa": 6.1, "kinetic_energy_and_motion": "O 85%, Al 15%; stretches Al–O"}, {"frequency_cm-1": 632, "symmetry": "Tu", "allowed_in": "infrared", "gruneisen_parameter": 1.0, "slope_cm-1_per_GPa": 2.8, "kinetic_energy_and_motion": "O 63%, Al 18%, Mn 17%; stretches Mn–O"}, {"frequency_cm-1": 669, "symmetry": "Eg", "allowed_in": "Raman", "gruneisen_parameter": 1.11, "slope_cm-1_per_GPa": 3.2, "kinetic_energy_and_motion": "O 100%; stretches Mn–O"}, {"frequency_cm-1": 692, "symmetry": "Tu", "allowed_in": "infrared", "gruneisen_parameter": 1.42, "slope_cm-1_per_GPa": 4.3, "kinetic_energy_and_motion": "O 88%; stretches Al–O"}, {"frequency_cm-1": 700, "symmetry": "Tg", "allowed_in": "Raman", "gruneisen_parameter": 1.42, "slope_cm-1_per_GPa": 4.3, "kinetic_energy_and_motion": "O 100%; stretches Al–O"}], "bulk_modulus_GPa": 229}, "ground_state": {"method": "r²SCAN+U", "program": "dft", "energy_above_hull_meV_per_atom": 3, "magnetic_order": "antiferromagnetic"}, "notes_on_the_results": {"notes": ["A separate calculation of its harmonic spectrum, by frozen waves, found no imaginary mode at its own wavevectors."]}, "run_times": {"this_property": ["r²SCAN+U relaxation in a fixed cell, 3 runs (40 atoms, 108 k-points, spin-polarised): from 23 s to 27 s (both of those: 3 steps) on 16 vCPUs (AMD EPYC), summing to 76 s.", "r²SCAN+U finite-difference Γ-point phonons with their ground state, 3 runs (40 atoms, 54 k-points, spin-polarised): 2.9 to 3.1 min each on 16 vCPUs (AMD EPYC), summing to 9.0 min.", "Together these used 2.7 vCPU-hours."]}}